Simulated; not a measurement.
{"formula": "CrCoSi", "space_group": "Pnma", "property": "Bader charges", "method": {"name": "r²SCAN, with Bader's analysis of the density", "program": "our DFT code", "known_error": "In our tests on over 100 crystals, our DFT code's and VASP's mean charges of an element differed by 0.01 e in the median, and by about 0.3 e at most, in perchlorates, where our DFT code's match a calculation with all the electrons."}, "notes": ["A Bader charge is not an oxidation state: in a salt it's usually smaller, and in an alloy it also counts how the atoms share the space.", "Our own script averages the atoms' charges, and gives any maximum of the density on a bond between two like atoms of a non-metal or metalloid to those atoms.", "The remaining notes are on the crystal's structure and ground state.", "In an intermetallic compound, boride, carbide or silicide of a transition metal, the gap in r²SCAN can be too wide as well as too narrow.", "r²SCAN can choose the wrong magnetic order, or give one to a crystal that really has none."], "values": {"mean_charges_e": {"Cr": 0.86, "Co": -0.76, "Si": -0.1}, "mean_basin_volumes_Å3": {"Cr": 10.5, "Co": 12.7, "Si": 12.7}}, "structure": {"cell": {"a": 5.824, "b": 3.672, "c": 6.71}, "sites": [["Cr", "4c", 0.0205, 0.25, 0.1838], ["Co", "4c", 0.1485, 0.25, 0.5598], ["Si", "4c", 0.2715, 0.25, 0.877]], "relaxed_in": "r²SCAN", "starting_structure": "a calculated one from the Materials Project"}, "ground_state": {"method": "r²SCAN", "program": "our DFT code", "energy_above_hull_meV_per_atom": 0, "magnetic_order": "antiferromagnetic"}, "run_times": {"this_property": ["Our DFT code, r²SCAN single point with Bader charges (12 atoms, 280 k-points, spin-polarised): 2.6 min on 4 vCPUs (AMD EPYC)."]}}